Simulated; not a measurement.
{"material": "amorphous Ge₈Se₇₂Te₂₀", "nominal_atomic_percent": {"Ge": 8.0, "Se": 72.0, "Te": 20.0}, "how_its_cells_were_made": "A learned potential (a NEP) cooled 6 melts of about 100 atoms (starting temperature 1200 K) at 0.7 K/ps, under 0.3 GPa, and another, PET-MAD, annealed them. VASP, in r²SCAN+rVV10 without spin, then relaxed each glass's atoms and volume at 0 K. The melts were cooled under a load, which was chosen to bring six trial glasses near their measured densities. So fast a quench leaves more disorder than a real glass has, and the composition may really crystallise or unmix.", "cell": "Number 1 of 6. One cell's values scatter about the glass's.", "atoms_in_the_cell": {"Ge": 8, "Se": 72, "Te": 20}, "structure": {"method": "A learned potential's quench, last relaxed in r²SCAN+rVV10 by our DFT code.", "cubic_cell_side_angstrom": 14.576, "positions_angstrom": {"Ge": [[1.01, 2.4, 10.4], [3.47, 5.85, 13.77], [6.77, 12.55, 3.6], [13.52, 3.64, 3.58], [3.97, 4.41, 10.47], [2.07, 1.65, 4.23], [9.62, 6.0, 12.18], [5.13, 0.18, 5.86]], "Se": [[3.74, 8.74, 11.54], [12.21, 9.52, 7.51], [6.76, 11.49, 8.5], [12.47, 9.94, 3.31], [7.37, 14.19, 5.23], [3.14, 5.76, 6.32], [2.22, 0.09, 13.25], [5.34, 4.16, 8.55], [6.87, 1.11, 11.19], [4.38, 2.12, 4.67], [10.49, 13.36, 3.37], [0.99, 0.06, 5.64], [0.43, 13.54, 14.23], [6.03, 10.54, 4.79], [14.04, 2.54, 12.22], [11.99, 7.27, 0.68], [5.23, 0.52, 8.2], [2.5, 10.54, 2.24], [10.06, 7.42, 1.87], [2.04, 5.78, 10.19], [1.67, 11.7, 10.65], [10.96, 2.58, 8.03], [12.27, 11.94, 12.85], [11.12, 4.89, 7.97], [7.11, 13.3, 11.47], [11.44, 13.78, 7.2], [8.41, 4.51, 10.79], [11.09, 4.47, 13.21], [7.97, 7.13, 8.79], [12.48, 1.6, 4.16], [14.53, 9.44, 14.07], [14.38, 8.89, 11.76], [9.02, 4.94, 4.11], [9.45, 2.04, 6.18], [1.41, 1.19, 2.0], [11.08, 1.39, 0.04], [13.64, 1.37, 6.19], [10.7, 8.62, 3.93], [1.13, 4.51, 1.22], [4.44, 2.75, 0.72], [5.23, 5.19, 12.33], [5.66, 8.41, 1.74], [1.17, 3.86, 4.43], [8.07, 6.92, 13.81], [13.31, 4.13, 1.25], [1.01, 13.39, 1.93], [3.27, 2.23, 11.11], [1.2, 10.7, 4.25], [8.9, 11.67, 2.92], [1.28, 4.95, 13.4], [6.85, 7.67, 3.61], [9.87, 12.59, 8.54], [10.1, 2.69, 1.84], [13.07, 5.42, 6.77], [0.48, 0.48, 9.09], [10.12, 12.79, 12.51], [7.08, 5.35, 2.93], [10.88, 7.58, 10.92], [5.24, 13.52, 2.16], [6.67, 2.7, 14.52], [12.37, 1.14, 11.24], [8.07, 3.88, 6.07], [3.6, 13.01, 5.39], [12.49, 5.63, 4.48], [4.48, 11.45, 13.53], [11.68, 12.49, 5.22], [13.78, 13.91, 10.73], [6.01, 8.31, 11.04], [0.93, 4.19, 8.83], [1.37, 8.77, 8.2], [4.07, 5.0, 1.37], [3.35, 8.25, 13.83]], "Te": [[9.41, 2.63, 12.42], [4.52, 10.35, 8.41], [8.08, 10.79, 6.31], [9.32, 13.99, 0.11], [2.86, 12.52, 7.89], [6.23, 13.26, 14.12], [12.06, 9.96, 0.05], [3.47, 12.98, 11.7], [3.21, 8.06, 2.49], [13.21, 6.67, 11.57], [8.94, 8.07, 6.73], [7.68, 1.26, 8.76], [8.49, 9.4, 14.07], [2.53, 8.11, 5.87], [14.52, 10.74, 7.52], [11.26, 10.66, 9.53], [7.8, 1.64, 2.05], [7.69, 10.16, 11.49], [14.54, 8.43, 4.29], [5.53, 6.48, 7.56]]}}, "density": {"method": "The volume that VASP's r²SCAN+rVV10 gave after the learned potential's quench.", "known_error": "It was about 4% under the measured density in 32 chalcogenide glasses and films.", "g_per_cm3": 4.73}, "thermal_conductivity": {"method": "Calculated by the harmonic theory of Allen and Feldman, in r²SCAN+rVV10 without spin, by our plane-wave PAW DFT code. That relaxed the cell's atoms again at its volume, to 0.003 eV/Å, and found its force constants by perturbation theory, at 300 eV and Γ. They were interpolated to 4×4×4 wavevectors. The long-ranged forces of the Born charges are left out in this cell, where the filled and empty levels at that k-point, which may be a defect's, lie within 0.5 eV, and the levels there are smeared by 0.05 eV. A mode's diffusivity sums its couplings to the others by the heat flux, and we gave that sum's delta function a Gaussian's standard deviation of 0.33 meV, which is four spacings of the lower half of the modes. The modes have Bose–Einstein statistics, and the structure is frozen at every temperature. Anharmonicity, the long free paths of sound waves, any electrons' heat and a film's interfaces are left out.", "known_error": "It usually reads low, and it failed its check on changes. For about 35 chalcogenide glasses and films at room temperature, it gave a median of about 0.75 of the measured value, and 0.6 to 1.15 for eight in ten. Most bulk selenides read about 0.7, as did Ge₂Sb₂Te₅, the best-measured film, while one laboratory's films and two Te-rich glasses mostly read high. It followed the changes among bulk Ge–Ga–Se glasses, but among like tellurides it did worse than assuming none. Other temperatures are unchecked, and many such glasses soften or crystallise below 600 K.", "at_300_k_w_per_m_k": 0.135, "along_x_y_and_z_at_300_k_w_per_m_k": [0.145, 0.122, 0.138], "by_temperature_w_per_m_k": {"100 K": 0.127, "150 K": 0.132, "200 K": 0.134, "250 K": 0.135, "300 K": 0.135, "400 K": 0.136, "500 K": 0.136, "600 K": 0.136}}, "run_times": ["r²SCAN+rVV10 relaxation, perturbation theory and Allen–Feldman sums in our DFT code (100 atoms): 1,059 s on 16 vCPUs (AMD EPYC)."]}